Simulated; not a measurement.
{"formula": "KSrAs", "space_group": "Pnma", "property": "spin–orbit splittings at the band edges", "method": {"name": "r²SCAN with spin–orbit coupling", "program": "dft", "known_error": "In our tests on 11 semiconductors with no atom heavier than tellurium, r²SCAN's split-off energies were typically 5% under the measured ones (in Carrier and Wei, arXiv:cond-mat/0403409), while its gaps are usually too narrow, and its spin splittings have had only one test against measurement (Sakano et al., arXiv:1205.3005)."}, "notes": ["The bands, and so the gap, were made self-consistent with spin–orbit coupling, with no atom moved.", "The crystal has an inversion, which with time reversal keeps every level twofold, so no band's spins are split.", "The remaining notes are on the crystal's structure and ground state.", "The gap in r²SCAN+rVV10 is typically 20 to 30% too narrow, by our tests."], "values": {"r²SCAN_gap_without_the_coupling_eV": 1.78, "r²SCAN_gap_with_the_coupling_eV": 1.77, "valence_top_at": "Γ", "conduction_bottom_at": "Γ", "valence_spin_splitting_meV": 0, "valence_spin_splitting_coefficient_α_eV_Å": 0, "conduction_spin_splitting_meV": 0, "conduction_spin_splitting_coefficient_α_eV_Å": 0}, "structure": {"cell": {"a": 8.516, "b": 5.184, "c": 9.069}, "sites": [["K", "4c", 0.0139, 0.25, 0.1745], ["Sr", "4c", 0.1538, 0.25, 0.5854], ["As", "4c", 0.2866, 0.25, 0.9031]], "relaxed_in": "r²SCAN+rVV10", "starting_structure": "a calculated one from the Open Quantum Materials Database"}, "ground_state": {"method": "r²SCAN+rVV10", "program": "dft", "energy_above_hull_meV_per_atom": 0, "magnetic_order": "none"}, "notes_on_the_results": {"notes": ["Without the coupling, neither edge is a threefold level that lies clear of the other bands, so no split-off energy is given.", "The remaining notes are on the crystal's structure and ground state.", "Only estimates put some other structures of this formula higher, so one may still be lower. They rest partly on stored DFT results in the DFT code's r²SCAN and the DFT code's r²SCAN+rVV10, shifted by a fit to the scale of the DFT code's r²SCAN+rVV10, and partly on a structure that a learned potential relaxed, and DFT didn't."]}, "run_times": {"this_property": ["r²SCAN single point, 2 runs (12 atoms): 9 s (24 k-points) and 19 s (90 k-points) on 4 vCPUs (AMD EPYC).", "r²SCAN single point with band energies (12 atoms, 24 k-points, bands at 54 k-points): 11 s on 16 vCPUs (AMD EPYC).", "r²SCAN single point with band energies (12 atoms, 24 k-points, bands at 4 k-points): 11 s on 4 vCPUs (AMD EPYC).", "r²SCAN+SOC single point with band energies (12 atoms, 24 k-points, with a search for the band edges over many further k-points): 15 s on 16 vCPUs (AMD EPYC).", "Together these used 9.5 vCPU-minutes."]}}